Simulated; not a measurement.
{"formula": "KHg6", "space_group": "Pnma", "property": "Bader charges", "method": {"name": "r²SCAN, with Bader's analysis of the density", "program": "our DFT code", "known_error": "In our tests on over 100 crystals, our DFT code's and VASP's mean charges of an element differed by 0.01 e in the median, and by about 0.3 e at most, in perchlorates, where our DFT code's match a calculation with all the electrons."}, "notes": ["Sites are numbered by element in the order of the structure's list, and are given only where an element's atoms differ by 0.05 e or more.", "A Bader charge is not an oxidation state: in a salt it's usually smaller, and in an alloy it also counts how the atoms share the space.", "Our own script averages the atoms' charges, and gives any maximum of the density on a bond between two like atoms of a non-metal or metalloid to those atoms.", "Electrons between the atoms, as in an electride, count as an atom's unless the density has a maximum there.", "The values leave out spin–orbit coupling."], "values": {"mean_charges_e": {"K": 0.81, "Hg": -0.13}, "charges_of_unlike_sites_e": {"Hg1": -0.13, "Hg2": -0.15, "Hg3": -0.16, "Hg4": -0.12, "Hg5": -0.09, "Hg6": -0.15}, "mean_basin_volumes_Å3": {"K": 21.8, "Hg": 29.8}}, "structure": {"cell": {"a": 13.824, "b": 5.455, "c": 10.646}, "sites": [["K", "4c", 0.1834, 0.25, 0.1236], ["Hg", "4c", 0.1619, 0.25, 0.4828], ["Hg", "4c", 0.1868, 0.25, 0.7581], ["Hg", "4c", 0.3666, 0.25, 0.3835], ["Hg", "4c", 0.398, 0.25, 0.8526], ["Hg", "4c", 0.4593, 0.25, 0.1275], ["Hg", "4c", 0.4936, 0.25, 0.6048]], "relaxed_in": "r²SCAN", "starting_structure": "a calculated one from the Materials Project"}, "ground_state": {"method": "r²SCAN", "program": "our DFT code", "energy_above_hull_meV_per_atom": 0, "magnetic_order": "none"}, "run_times": {"this_property": ["Our DFT code, r²SCAN single point with Bader charges (28 atoms, 120 k-points): 1.8 min on 16 vCPUs (Intel Xeon)."]}}